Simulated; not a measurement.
{"formula": "Hf3Fe2Ir", "space_group": "P4/mmm", "property": "plasma frequency and Fermi velocity", "method": {"name": "r²SCAN", "program": "The DFT code and BoltzTraP2 26.3.1", "known_error": "In our tests on 28 metals, its plasma frequencies missed the measured ones by 13% in the median and were mostly too high, most of all in the magnets Fe and FeSn, at 1.7 and 2.6 times the measured."}, "notes": ["BoltzTraP2 interpolated the bands from 1265 irreducible k-points. The sums over the Fermi surface are at 300 K, without spin–orbit coupling. The plasma frequency is Drude's, unscreened. All electrons are taken to have one mean free path λ, which isn't calculated. Correlations that make electrons heavier are left out.", "These are the figures of the magnetic order that is given, and can change much with that order.", "The remaining notes are on the crystal's structure and ground state.", "r²SCAN puts the magnetic metals Cr, Fe and Co too low in energy beside many of their compounds, so one that has been made can seem unstable, most of all where that element is among its competing phases.", "r²SCAN can give a metal moments that are too large, or that the real one lacks, and can choose the wrong order."], "values": {"plasma_frequency_eV": 4.12, "rms_fermi_velocity_1e5_m_per_s": 5.13, "resistivity_times_mean_free_path_1e-16_ohm_m2": 15.5, "lowest_plasma_frequency_eV": 3.97, "highest_plasma_frequency_eV": 4.41, "resistivity_times_mean_free_path_along_best_axis_1e-16_ohm_m2": 14.8, "resistivity_times_mean_free_path_along_worst_axis_1e-16_ohm_m2": 15.9, "spin_polarisation_of_current_percent": 61}, "structure": {"cell": {"a": 3.172, "c": 9.668}, "sites": [["Hf", "1a", 0, 0, 0], ["Hf", "2g", 0, 0, 0.3224], ["Fe", "2h", 0.5, 0.5, 0.1676], ["Ir", "1d", 0.5, 0.5, 0.5]], "relaxed_in": "r²SCAN", "starting_structure": "a calculated one from the Alexandria database"}, "ground_state": {"method": "r²SCAN", "program": "dft", "energy_above_hull_meV_per_atom": 85, "magnetic_order": "ferromagnetic"}, "notes_on_the_results": {"notes": ["The plasma frequency is 3.97 eV in the ab plane and 4.41 along c, with a root mean square of 4.12.", "The resistivity times λ is 15.9 × 10⁻¹⁶ Ω m² in the ab plane and 14.8 along c, with a harmonic mean of 15.5.", "The mean plasma frequency is 3.69 eV for the majority spin and 1.82 eV for the minority spin, which add in squares. In these sums the two spins have 0.30 and 0.10 states per eV and atom, with root-mean-square velocities of 5.28 and 4.62 × 10⁵ m/s. With one relaxation time, the current's spin polarisation is 61%, in favour of the majority spin."]}, "run_times": {"this_property": ["r²SCAN single point with band energies (6 atoms, 968 k-points, bands at 84 k-points, spin-polarised): 50 s on 4 vCPUs (Intel Xeon).", "r²SCAN single point with band energies, 7 runs (6 atoms, 968 k-points, spin-polarised): from 15 s (bands at 216 k-points) to 24 s (bands at 320 k-points) on 16 vCPUs (AMD EPYC), summing to 2.2 min.", "BoltzTraP2, band interpolation and Boltzmann transport, 4 runs (6 atoms, 15 bands): from 11 s (84 irreducible k-points) to 23 s (1,265 irreducible k-points) on 4 vCPUs (AMD EPYC), summing to 64 s.", "Together these used 44 vCPU-minutes."]}}